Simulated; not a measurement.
{"formula": "ThOTe", "space_group": "P4/nmm", "property": "relaxed structure and ground state", "method": {"name": "LAK", "program": "VASP 6.6.1", "in_general": "The crystal is relaxed with density functional theory in VASP, a plane-wave PAW code, using LAK, a meta-GGA functional, with spin. DFT starts from a learned potential's guess (PET-MAD or PET-OMat) where that lies near the starting structure, and from the starting structure too where the guess goes far. A few collinear magnetic orders are tried wherever a moment survives, and the relaxation keeps the starting symmetry unless such an order lowers it. All this is at 0 K, for perfectly ordered crystals, without zero-point energy, spin–orbit coupling, a Hubbard U or long-range dispersion forces. VASP gives the energies, forces and stresses, and our own optimiser moves the atoms and the cell, with the stress corrected for the finite cutoff.", "caveats": ["Spin–orbit coupling, which is left out, may narrow this gap. In our tests on 257 tellurides, pooled over methods from PBE and r²SCAN to hybrids and G₀W₀, it took 0.2 eV off the gap in the median, and up to 0.6."]}, "notes": ["Thorium has no stable isotope, so this crystal is radioactive."], "values": {"volume_Å3_per_atom": 25.99, "density_g_per_cm3": 8.0, "formation_energy_eV_per_atom": -2.886, "band_gap_eV": 1.35, "least_direct_gap_eV": 1.35, "magnetic_order": "none"}, "structure": {"origin_choice": 2, "cell": {"a": 4.071, "c": 9.407}, "sites": [["Th", "2c", 0.25, 0.25, 0.1416], ["O", "2a", 0.75, 0.25, 0], ["Te", "2c", 0.25, 0.25, 0.6802]], "relaxed_in": "LAK", "starting_structure": "a measured one from the Crystallography Open Database", "before_relaxation": {"space_group": "P4/nmm", "origin_choice": 2, "cell": {"a": 4.128, "c": 7.558}, "sites": [["Th", "2c", 0.25, 0.25, 0.1708], ["O", "2a", 0.75, 0.25, 0], ["Te", "2c", 0.25, 0.25, 0.6348]]}}, "measured": ["Measured at an unlisted temperature: a = 4.128 Å and c = 7.558 Å (Beck and Dausch, Zeitschrift für anorganische und allgemeine Chemie 571, 162, 1989; COD 1539644). The relaxed volume is 21.1% larger. In the measured cell, the relaxed fractional coordinates put the farthest atom 0.34 Å from its measured place."], "notes_on_the_results": {"notes": ["Relaxed ThOTe: space group P4/nmm, 6 atoms in the primitive cell, 25.99 Å³ per atom, 8.00 g/cm³", "Neighbours: Th has 4 O at 2.43 Å and 4 Te at 3.33 Å [ThO₄Te₄ square antiprism]. O has 4 Th at 2.43 Å. Te has 4 Th at 3.33 Å. The shortest Th–Th distance is 3.92 Å.", "The strongest bonds, judged by their lengths, form layers, and the shortest contact between those is Te–Te at 4.45 Å.", "DFT ends in this structure both from the starting structure and from a learned potential's guess.", "Formation energy: −2.886 eV per atom, from fcc Th (space group Fm-3m), O₂ molecules and trigonal Te (space group P3_121).", "Magnetism: no moments survive from a start with parallel spins.", "Band gap (LAK): 1.35 eV, direct, at Γ. Spin–orbit coupling, which is left out, may narrow this gap. In our tests on 257 tellurides, pooled over methods from PBE and r²SCAN to hybrids and G₀W₀, it took 0.2 eV off the gap in the median, and up to 0.6."]}, "run_times": {"this_calculation": ["VASP, LAK single point, 2 runs (6 atoms, 75 k-points, spin-polarised, light settings): 1.8 to 2.0 min each on 4 vCPUs (AMD EPYC).", "The learned potential PET-OMat, finite-difference Hessian to precondition DFT's relaxation, 5 runs (6 atoms): 6 to 8 s each on 4 vCPUs (Intel Xeon), summing to 35 s.", "VASP, LAK relaxation, 5 runs (6 atoms): from 2.2 min (32 k-points, 3 steps) to 8.9 min (75 k-points, 11 steps) on 4 vCPUs (AMD EPYC), summing to 25 min.", "VASP, LAK single point with band energies (6 atoms, 64 k-points, bands at 61 k-points): 3.7 min on 4 vCPUs (AMD EPYC).", "Together these used 2.2 vCPU-hours."]}}